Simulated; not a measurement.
{"formula": "IrB", "space_group": "P4/nmm", "property": "electric field gradients and quadrupole couplings", "method": {"name": "r²SCAN", "program": "dft", "known_error": "In our tests on 74 crystals, 83 quadrupole couplings of various elements lay typically 10% from the measured ones, and within 25% four times in five, though small ones can be far off."}, "notes": ["Spin–orbit coupling is left out, which can move the gradients at and beside Ir. In our tests it moved some heavy elements' by next to nothing, and Bi's in Bi₂Se₃ by over half."], "caution": "Some of these results are doubtful; see the notes after them.", "structure": {"origin_choice": 2, "cell": {"a": 2.861, "c": 5.22}, "sites": [["Ir", "2c", 0.25, 0.25, 0.3011], ["B", "2a", 0.75, 0.25, 0]], "relaxed_in": "r²SCAN", "starting_structure": "a calculated one from the Alexandria database"}, "values": {"sites": null}, "ground_state": {"method": "r²SCAN", "program": "dft", "energy_above_hull_meV_per_atom": 44, "magnetic_order": "none"}, "notes_on_the_results": {"notes": ["The gradients are for atoms at rest. Vzz is the tensor's principal value of largest size, in 10²¹ V/m², and η its asymmetry. C_Q is the size of eQVzz/h, for ¹⁹¹Ir, which has spin 3/2 and Q = +816 mb (Stone, IAEA, INDC(NDS)-0833, 2021). None is given as a value, since a gradient at Ir didn't settle.", "The gradient at Ir didn't settle, since its Vzz of about +0.46 changes by 0.12 on a coarser mesh of k-points.", "Vzz at other sites: B −1.33.", "At another element's site that isn't called unsure, a coarser mesh of k-points may change the gradient by up to a quarter, or by 0.04 × 10²¹ V/m² where it is small.", "The remaining notes are on the crystal's structure and ground state.", "The crystal lies 44 meV per atom above another structure of this formula, one built by analogy with a form of CoB, in space group Cmcm."]}, "run_times": {"this_property": ["r²SCAN single point with electric field gradients (4 atoms, 23,520 k-points, 800 eV cutoff): 35 s on 16 vCPUs (AMD EPYC).", "r²SCAN single point with electric field gradients (4 atoms, 8,624 k-points, 800 eV cutoff): 52 s on 4 vCPUs (AMD EPYC).", "Together these used 13 vCPU-minutes."]}}